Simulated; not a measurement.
{"formula": "TiSe2", "space_group": "P-3m1", "property": "Seebeck coefficient against doping and temperature", "of": {"carriers": "holes"}, "method": {"name": "Boltzmann equation at a constant relaxation time, on r²SCAN's bands with spin–orbit coupling and without rVV10", "program": "The DFT code and BoltzTraP2 26.3.1", "known_error": "In our tests on six undoped semimetals at 300 K, it had the wrong sign in four, and missed the measured coefficients by 9 to 177 μV/K. Our only test on a doped crystal whose bands overlap by over 0.1 eV in r²SCAN was Cu₃SbSe₄, which is really a semiconductor, and there it missed measured coefficients by up to 340 μV/K."}, "notes": ["BoltzTraP2 interpolated the bands from 568 k-points that symmetry leaves distinct, and misses further points near the edges by about 7 meV.", "Each mass is that of one parabolic band with as many holes and the same conductivity or Seebeck coefficient. Those are of the holes alone, and count the undoped crystal's own among them.", "The values without an axis are for grains of all orientations side by side.", "While one sign of carrier conducts, the coefficient depends on how the relaxation time changes with energy, and not on its length. The second set of values has scattering in proportion to the density of states, which in doped crystals missed measurements by more, nearly always falling short, and sometimes had the wrong sign. Among undoped semimetals it had the measured sign in CoSi, NbP, NbAs and TaAs, but on r²SCAN's bands not in Fe₂VAl.", "Doping only moves the Fermi level in the static crystal's bands, which is crude at 10²¹ per cm³. Phonon drag and polarons are left out, and whether the crystal can be so doped or so heated isn't calculated."], "caution": "Some of these results are doubtful; see the notes after them.", "structure": {"cell": {"a": 3.543, "c": 6.083}, "sites": [["Ti", "1a", 0, 0, 0], ["Se", "2d", "1/3", "2/3", 0.2501]], "relaxed_in": "r²SCAN+rVV10", "starting_structure": "a measured one from the Crystallography Open Database"}, "values": {"net_doping_per_cm3": [1e+18, 1e+19, 1e+20, 1e+21], "seebeck_coefficient_microvolt_per_K": {"300 K": [-15, -15, -11, 22], "600 K": [-19, -18, -13, 34], "900 K": [-16, -15, -10, 36]}, "seebeck_coefficient_with_scattering_by_density_of_states_microvolt_per_K": {"300 K": [24, 25, 28, 14], "600 K": [49, 50, 51, 30], "900 K": [55, 55, 55, 39]}, "seebeck_coefficient_by_axis_microvolt_per_K": {"a": {"300 K": [-16, -16, -13, 19], "600 K": [-24, -23, -18, 28], "900 K": [-24, -24, -19, 28]}, "c": {"300 K": [-3, -2, 5, 42], "600 K": [33, 33, 40, 69], "900 K": [63, 64, 68, 84]}}, "conductivity_over_relaxation_time_1e18_per_ohm_m_s": {"300 K": [51, 51, 50, 65], "600 K": [57, 57, 56, 67], "900 K": [65, 65, 65, 73]}, "conductivity_over_relaxation_time_by_axis_1e18_per_ohm_m_s": {"a": {"300 K": [71, 71, 69, 83], "600 K": [78, 78, 77, 86], "900 K": [88, 88, 87, 93]}, "c": {"300 K": [12, 12, 12, 27], "600 K": [15, 15, 15, 29], "900 K": [19, 19, 20, 31]}}, "undoped_seebeck_coefficient_microvolt_per_K": {"300 K": -15, "600 K": -19, "900 K": -16}, "undoped_seebeck_coefficient_with_scattering_by_density_of_states_microvolt_per_K": {"300 K": 24, "600 K": 49, "900 K": 55}, "undoped_seebeck_coefficient_by_axis_microvolt_per_K": {"a": {"300 K": -16, "600 K": -24, "900 K": -24}, "c": {"300 K": -3, "600 K": 33, "900 K": 63}}, "undoped_conductivity_over_relaxation_time_1e18_per_ohm_m_s": {"300 K": 51, "600 K": 57, "900 K": 65}, "undoped_conductivity_over_relaxation_time_by_axis_1e18_per_ohm_m_s": {"a": {"300 K": 71, "600 K": 78, "900 K": 88}, "c": {"300 K": 12, "600 K": 15, "900 K": 19}}, "undoped_carriers_of_each_sign_per_cm3": {"300 K": 3.8e+20, "600 K": 4.7e+20, "900 K": 5.9e+20}, "fermi_level_below_the_valence_band_top_eV": {"300 K": [0.44, 0.44, 0.45, 0.6], "600 K": [0.45, 0.45, 0.46, 0.6], "900 K": [0.47, 0.47, 0.48, 0.61]}, "conductivity_mass_in_electron_masses": {"300 K": [0.32, 0.32, 0.33, 0.44], "600 K": [0.35, 0.35, 0.36, 0.45], "900 K": [0.39, 0.39, 0.4, 0.48]}, "seebeck_mass_in_electron_masses": {"300 K": [0.55, 0.55, 0.58, 0.79], "600 K": [0.61, 0.61, 0.63, 0.79], "900 K": [0.67, 0.67, 0.68, 0.8]}, "highest_power_factor_over_relaxation_time_1e10_W_per_m_K2_s": {"300 K": 3.1, "600 K": 7.6, "900 K": 9.5}, "doping_at_that_power_factor_per_cm3": {"300 K": 1e+21, "600 K": 1e+21, "900 K": 1e+21}, "seebeck_coefficient_at_that_power_factor_microvolt_per_K": {"300 K": 22, "600 K": 34, "900 K": 36}, "overlap_of_these_bands_eV": 0.53}, "ground_state": {"method": "r²SCAN+rVV10", "program": "dft", "energy_above_hull_meV_per_atom": 0, "magnetic_order": "none"}, "notes_on_the_results": {"notes": ["The undoped crystal's own electrons and holes change the coefficient by 10 μV/K or more up to 10²⁰ per cm³ at 300 K, up to 10²¹ at 600 K and up to 10²¹ at 900 K, and the second set's often at heavier doping and lower temperature too. Those values, of which some even have their sign reversed, hang on the overlap, and on giving electrons and holes the same relaxation time. r²SCAN can close a real gap. HSE06 gives these bands no gap.", "The bands have an overlap of 0.53 eV, against an overlap of 0.37 eV without spin–orbit coupling. A narrow gap or an overlap can change much with the method, and these results with it.", "Within 0.3 eV of their top, the valence bands have maxima at Γ (one valley) and at Γ (one valley, 0.18 eV lower).", "If the real crystal has a gap, even HSE06 may leave it too narrow or closed, since the structure was relaxed without one, which can move the bonds that set it.", "The undoped values hang on the overlap, and the coefficient above all on the assumption that electrons and holes have the same relaxation time. At 300, 600 and 900 K the two sets disagree even in its sign, so the bands alone don't settle it.", "The highest power factor is sought among the dopings of 10¹⁷ to 10²¹ per cm³ that give the coefficient the carriers' own sign, and leave the Fermi level within 0.5 eV of the overlap. At 300, 600 and 900 K it is still rising at one of those limits. At 300, 600 and 900 K its coefficient is under 100 μV/K in size, so the carriers' own conduction of heat would leave a poor thermoelectric.", "The remaining notes are on the crystal's structure and ground state.", "Only estimates put some other structures of this formula higher, so one may still be lower. They rest on stored DFT results in the DFT code's r²SCAN, shifted by a fit to the scale of the DFT code's r²SCAN+rVV10. Only the shift depends on structures that a learned potential relaxed."]}, "run_times": {"this_property": ["r²SCAN single point, 2 runs (3 atoms): 2 s (196 k-points) and 9 s (3,600 k-points) on 4 vCPUs (AMD EPYC).", "r²SCAN single point with band energies, 2 runs (3 atoms, 847 k-points): 5 s (bands at 26 k-points) and 9 s (bands at 348 k-points) on 4 vCPUs (Intel Xeon).", "r²SCAN single point with band energies (3 atoms, 847 k-points, bands at 1,356 k-points): 10 s on 16 vCPUs (AMD EPYC).", "r²SCAN+SOC single point with band energies, 3 runs (3 atoms, 972 k-points): from 13 s (bands at 76 k-points) to 23 s (bands at 244 k-points) on 16 vCPUs, summing to 58 s.", "BoltzTraP2, band interpolation and Boltzmann transport (3 atoms, 6 bands, 568 irreducible k-points): 11 s on 4 vCPUs (AMD EPYC).", "BoltzTraP2, band interpolation and search for valleys (3 atoms, 6 bands, 568 irreducible k-points): 8 s on 4 vCPUs (AMD EPYC).", "Together these used 21 vCPU-minutes."]}}